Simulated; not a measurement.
{"formula": "Ca6N3I2Br", "space_group": "P-3m1", "property": "spin–orbit splittings at the band edges", "method": {"name": "r²SCAN with spin–orbit coupling", "program": "dft", "known_error": "In our tests on 11 semiconductors with no atom heavier than tellurium, r²SCAN's split-off energies were typically 5% under the measured ones (in Carrier and Wei, arXiv:cond-mat/0403409), while its gaps are usually too narrow, and its spin splittings have had only one test against measurement (Sakano et al., arXiv:1205.3005)."}, "notes": ["The bands, and so the gap, were made self-consistent with spin–orbit coupling, with no atom moved.", "The crystal has an inversion, which with time reversal keeps every level twofold, so no band's spins are split.", "The remaining notes are on the crystal's structure and ground state.", "The gap in r²SCAN is typically 20 to 30% too narrow, by our tests.", "With spin–orbit coupling a gap in r²SCAN is usually too narrow, so it needn't be nearer the real one than the gap without."], "structure": {"cell": {"a": 3.772, "c": 21.379}, "sites": [["Ca", "2c", 0, 0, 0.285], ["Ca", "2d", "1/3", "2/3", 0.056], ["Ca", "2d", "1/3", "2/3", 0.6029], ["N", "1a", 0, 0, 0], ["N", "2d", "1/3", "2/3", 0.3411], ["I", "2d", "1/3", "2/3", 0.8295], ["Br", "1b", 0, 0, 0.5]], "relaxed_in": "r²SCAN", "starting_structure": "a calculated one, made by putting other elements into a structure from the Materials Project or the Crystallography Open Database and relaxing it with the learned potential PET-OMat"}, "values": {"r²SCAN_gap_without_the_coupling_eV": 2.74, "r²SCAN_gap_with_the_coupling_eV": 2.58, "valence_top_at": "Γ", "conduction_bottom_at": "M", "valence_spin_splitting_meV": 0, "valence_spin_splitting_coefficient_α_eV_Å": 0, "conduction_spin_splitting_meV": 0, "conduction_spin_splitting_coefficient_α_eV_Å": 0}, "ground_state": {"method": "r²SCAN", "program": "dft", "energy_above_hull_meV_per_atom": 4, "magnetic_order": "none"}, "notes_on_the_results": {"notes": ["Without the coupling, neither edge is a threefold level that lies clear of the other bands, so no split-off energy is given."]}, "run_times": {"this_property": ["r²SCAN+SOC single point with band energies (12 atoms, 36 k-points, with a search for the band edges over many further k-points): 14 s on 16 vCPUs (AMD EPYC)."]}}